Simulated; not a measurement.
{"material": "amorphous Hf₃₄Al₃₃Zr₃₃ oxide", "family": "amorphous high-κ oxides", "design": {"base": "Al", "second": "Zr", "second_percent": 33, "third": "Hf", "third_percent": 34, "fourth": null, "fourth_percent": 0, "nitrogen": 0}, "nominal_atomic_percent": {"Al": 11.64, "Hf": 11.99, "O": 64.73, "Zr": 11.64}, "method": "One cell of this glass, which learned potentials quenched from the melt and DFT then relaxed. One cell's values scatter about the glass's. Springs kept the hot anions from pairing. So fast a quench leaves more disorder than a real glass has, and the composition may really crystallise or unmix. VASP then calculated the cells in r²SCAN+rVV10 at one k-point, without spin. A cell counts as relaxed if no force is over 0.15 eV/Å. A learned potential proposes how the ions follow a strain or a field, and directions in which it slides are pinned. That can leave one cell's modulus a fifth too high. The moduli are Voigt's averages, an upper bound. Neighbours are counted within 1.32 times the cation's usual distance to its three nearest anions, and their means are over the cations. The mean bond length averages each kind of bond's median. The formation energy is from the elements' crystals and molecules, whose runs had their own cutoff and k-meshes, with no correction. The electrons' responses are plain r²SCAN's. The spectrum is of independent electrons on a finer mesh, with the empty bands raised by HSE06's shift. Tauc's line is fitted where α is 30,000 to 200,000 per cm, and no gap is given where it ends well below the cells' lowest transitions. The index is at 633 nm, from ε∞ in a finite field, with that spectrum's dispersion.", "check_against_measurements": {"summary": "Against measurements on dense films and bulk glasses of oxides and oxynitrides, this method's mean error, and its root-mean-square error in a change, were: density 1% low and 5% (45 cases); Young's modulus 18% low and 21% (29 cases); index 1% high and 3% (34 cases); dielectric constant κ 3% low and 37% (76 cases); Tauc gap 13% low and 23% (31 cases, and 1 with no value). Over amorphous materials of all sorts, they were 1% high and 2% for 50 bond lengths, and 1% high and 13% for 53 coordination numbers. No formation energy or thermal conductivity was compared.", "properties": {"density": {"bar": "met", "least_change_taken_as_resolved": "12%"}, "Young's modulus": {"bar": "missed, with an error in a change of 21% (23% among films), against a bar of 11% and 64% for predicting no change", "least_change_taken_as_resolved": "26%"}, "refractive index": {"bar": "missed, with an error in a change of 4.1% among films, against a bar of 3.5% and 19% for predicting no change", "least_change_taken_as_resolved": "7%"}, "dielectric constant κ": {"bar": "missed, with an error in a change of 37% (45% among films), against a bar of 15% and 90% for predicting no change", "least_change_taken_as_resolved": "57%"}, "Tauc gap": {"bar": "missed, with an error in a change of 23%, against a bar of 9% and 39% for predicting no change", "least_change_taken_as_resolved": "26%"}, "mean bond length": {"bar": "missed, with an error in a change of 2.7% among films, against a bar of 2% and 22% for predicting no change", "least_change_taken_as_resolved": "4%"}, "mean coordination number": {"bar": "missed, with an error in a change of 13% (15% among films), against a bar of 10% and 69% for predicting no change", "least_change_taken_as_resolved": "17%"}}}, "known_limit": "In the comparison with measurements, five of nine films with much La or Zr had a calculated κ of 1.6 to 1.8 times the measured one, though two of LaLuO₃ had a third too little. So a rise in κ that comes from adding either may not be real.", "atoms_in_the_cell": {"Al": 12, "Hf": 13, "O": 66, "Zr": 11}, "density_g_per_cm3": 6.383, "youngs_modulus_gpa": 145.26, "mean_coordination": 5.889, "mean_bond_length_angstrom": 2.038, "formation_energy_ev_per_atom": -3.541, "static_dielectric_constant": 16.203, "refractive_index": 2.001, "tauc_gap_ev": 5.534, "bulk_modulus_gpa": 117.505, "shear_modulus_gpa": 56.13, "electronic_dielectric_constant": 3.895, "hse06_gap_between_levels_at_gamma_ev": 5.403, "failures": [], "structure_from_the_learned_potential": {"cubic_cell_side_angstrom": 10.713, "positions_angstrom": {"Al": [[3.581, 1.622, 3.65], [9.172, 7.892, 6.031], [0.553, 6.083, 5.548], [1.755, 10.35, 8.572], [8.788, 7.733, 0.485], [1.838, 2.162, 0.008], [4.804, 1.302, 0.622], [9.594, 8.239, 8.674], [5.489, 4.355, 7.778], [7.631, 1.432, 9.403], [4.925, 1.066, 8.072], [7.507, 6.019, 2.752]], "Hf": [[10.543, 10.65, 0.487], [3.295, 4.508, 9.967], [0.658, 1.58, 3.487], [1.45, 7.685, 10.398], [1.589, 9.42, 5.343], [7.122, 9.892, 6.938], [0.051, 7.634, 2.727], [9.233, 3.8, 4.593], [8.683, 4.658, 7.878], [1.792, 4.668, 2.537], [3.127, 6.901, 7.476], [4.742, 6.861, 1.75], [3.624, 4.341, 5.493]], "O": [[3.959, 10.413, 0.344], [6.285, 2.341, 0.961], [3.59, 2.531, 0.195], [2.343, 2.784, 3.185], [10.543, 10.455, 4.642], [1.246, 1.113, 1.464], [9.215, 8.088, 4.153], [8.169, 8.478, 9.735], [1.136, 0.77, 9.809], [5.627, 0.436, 6.512], [9.747, 0.76, 2.449], [10.166, 4.824, 6.224], [2.088, 6.065, 9.296], [10.403, 2.275, 7.717], [10.34, 4.562, 9.018], [8.067, 3.339, 6.347], [7.226, 0.092, 2.591], [10.174, 7.051, 10.194], [6.31, 5.302, 1.665], [9.379, 9.0, 1.598], [4.419, 6.489, 5.911], [0.284, 7.753, 5.962], [8.882, 6.479, 1.744], [2.467, 8.644, 8.874], [8.032, 5.445, 4.327], [10.622, 3.502, 3.077], [7.989, 0.265, 5.314], [7.295, 8.049, 5.98], [3.332, 7.961, 0.529], [1.168, 3.811, 0.612], [0.869, 6.29, 1.357], [0.155, 9.273, 9.426], [9.218, 9.309, 7.161], [3.437, 5.32, 1.146], [0.454, 5.9, 3.819], [5.863, 0.934, 9.617], [3.528, 0.109, 8.447], [2.257, 2.955, 6.022], [6.181, 6.984, 3.424], [5.32, 4.567, 9.626], [10.27, 2.131, 5.141], [1.936, 5.547, 6.391], [8.099, 0.699, 7.894], [5.926, 7.628, 0.258], [4.627, 2.468, 4.711], [7.689, 2.675, 3.8], [1.605, 8.483, 3.55], [3.776, 4.749, 7.7], [4.242, 8.466, 2.851], [6.771, 5.619, 7.581], [7.736, 3.202, 9.117], [4.329, 0.813, 2.344], [5.458, 2.631, 7.517], [1.117, 9.108, 1.195], [7.995, 5.699, 9.945], [4.632, 7.117, 8.771], [8.747, 0.931, 0.006], [8.727, 3.696, 1.029], [5.712, 4.351, 5.738], [2.403, 0.286, 4.045], [1.009, 10.577, 6.996], [3.236, 5.232, 3.778], [2.097, 3.111, 9.087], [6.06, 9.082, 8.413], [2.96, 8.547, 6.357], [9.076, 6.845, 7.599]], "Zr": [[9.863, 0.742, 6.605], [1.098, 3.61, 7.463], [3.052, 9.732, 2.124], [7.974, 1.793, 1.94], [6.89, 4.148, 0.128], [6.441, 2.25, 5.602], [6.258, 6.372, 5.352], [10.151, 4.97, 0.229], [6.663, 7.123, 9.11], [8.717, 10.03, 3.607], [4.36, 9.106, 9.632]]}}, "structure_relaxed_by_dft": {"cubic_cell_side_angstrom": 10.696, "positions_angstrom": {"Al": [[3.579, 1.624, 3.644], [9.168, 7.874, 6.028], [0.56, 6.077, 5.529], [1.735, 10.329, 8.552], [8.734, 7.696, 0.478], [1.834, 2.153, 0.005], [4.794, 1.295, 0.62], [9.579, 8.222, 8.659], [5.482, 4.353, 7.779], [7.603, 1.429, 9.385], [4.9, 1.07, 8.048], [7.493, 6.01, 2.764]], "Hf": [[10.515, 10.622, 0.484], [3.284, 4.493, 9.951], [0.656, 1.574, 3.475], [1.454, 7.664, 10.381], [1.589, 9.416, 5.333], [7.099, 9.871, 6.908], [0.057, 7.624, 2.705], [9.231, 3.792, 4.57], [8.678, 4.631, 7.858], [1.814, 4.667, 2.528], [3.115, 6.896, 7.461], [4.734, 6.849, 1.767], [3.631, 4.326, 5.484]], "O": [[3.923, 10.407, 0.343], [6.279, 2.326, 0.942], [3.589, 2.533, 0.198], [2.344, 2.782, 3.176], [10.524, 10.433, 4.62], [1.24, 1.113, 1.457], [9.208, 8.057, 4.151], [8.151, 8.464, 9.706], [1.132, 0.761, 9.796], [5.613, 0.445, 6.497], [9.73, 0.742, 2.435], [10.155, 4.819, 6.2], [2.079, 6.049, 9.268], [10.359, 2.314, 7.683], [10.32, 4.561, 9.02], [8.065, 3.321, 6.333], [7.209, 0.075, 2.571], [10.154, 7.048, 10.193], [6.284, 5.275, 1.702], [9.348, 8.966, 1.586], [4.415, 6.466, 5.917], [0.298, 7.745, 5.956], [8.871, 6.451, 1.756], [2.458, 8.632, 8.853], [8.017, 5.433, 4.333], [10.604, 3.496, 3.052], [7.974, 0.27, 5.301], [7.297, 8.028, 5.98], [3.338, 7.942, 0.526], [1.183, 3.803, 0.611], [0.885, 6.282, 1.351], [0.158, 9.257, 9.399], [9.199, 9.295, 7.147], [3.429, 5.311, 1.144], [0.473, 5.891, 3.805], [5.837, 0.918, 9.597], [3.509, 0.106, 8.427], [2.251, 2.945, 6.009], [6.182, 6.994, 3.428], [5.318, 4.591, 9.619], [10.253, 2.129, 5.119], [1.937, 5.533, 6.377], [8.075, 0.692, 7.88], [5.952, 7.602, 0.29], [4.623, 2.488, 4.689], [7.683, 2.67, 3.786], [1.611, 8.474, 3.538], [3.765, 4.737, 7.699], [4.25, 8.467, 2.851], [6.772, 5.597, 7.586], [7.713, 3.203, 9.106], [4.327, 0.812, 2.34], [5.445, 2.635, 7.514], [1.098, 9.087, 1.192], [7.988, 5.706, 9.971], [4.62, 7.118, 8.763], [8.725, 0.926, 10.692], [8.71, 3.678, 1.03], [5.714, 4.341, 5.742], [2.403, 0.295, 4.048], [0.993, 10.573, 6.976], [3.259, 5.242, 3.767], [2.087, 3.095, 9.072], [6.051, 9.073, 8.4], [2.968, 8.544, 6.339], [9.072, 6.823, 7.59]], "Zr": [[9.829, 0.752, 6.592], [1.105, 3.628, 7.452], [3.035, 9.717, 2.128], [7.967, 1.778, 1.927], [6.871, 4.151, 0.146], [6.437, 2.255, 5.586], [6.259, 6.36, 5.357], [10.133, 4.962, 0.243], [6.644, 7.11, 9.107], [8.696, 9.994, 3.602], [4.352, 9.112, 9.611]]}}, "run_times": ["melt and quench on the learned potential PET-MAD-S 1.6 (with VASP's single points, to correct its pressure), 6 runs (102 atoms): 4,787 to 9,029 s each on 4 vCPUs (AMD EPYC, Intel Xeon).", "r²SCAN+rVV10 relaxation in VASP, 6 runs (102 atoms): 215 to 528 s each on 16 vCPUs (AMD EPYC, Intel Xeon).", "r²SCAN response to a field in VASP, 4 runs (102 atoms): 1,371 to 1,970 s each on 16 vCPUs (AMD EPYC, Intel Xeon).", "r²SCAN+rVV10 force constants in VASP, 4 runs (102 atoms): 495 to 861 s each on 16 vCPUs (AMD EPYC, Intel Xeon).", "r²SCAN+rVV10 elastic constants in VASP, 6 runs (102 atoms): 801 to 1,817 s each on 16 vCPUs (AMD EPYC, Intel Xeon).", "HSE06 levels in VASP, 4 runs (102 atoms): 191 to 322 s each on 16 vCPUs (AMD EPYC, Intel Xeon).", "r²SCAN optical spectrum in VASP, 4 runs (102 atoms): 459 to 822 s each on 16 vCPUs (AMD EPYC, Intel Xeon)."]}